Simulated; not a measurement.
{"formula": "ZnNi2O3(O2)", "space_group": "C2/m", "property": "orbital make-up of the electronic states", "method": {"name": "r²SCAN+U (U = 2.4 eV on Ni), with Löwdin's projections of the states", "program": "our DFT code", "known_error": "In our tests on eleven compounds of Cr to Ni, VASP's U, which acts on other orbitals than our DFT code's, gave the d states 1 to 9 points more of the valence edge, in one made the lowest empty state another band's, and moved the d states' centre up by up to 0.4 eV and the anion's p down by up to 0.6 in the five where those were compared, while another choice of orbitals often changes a share by 10 to 60% of itself."}, "notes": ["Our DFT code projects the states on free atoms' orbitals, made orthogonal by Löwdin's method, and our own script averages over energy, so counts and shares are approximate.", "A shell's centre is the mean energy of the middle 80% of its filled states, over all its element's atoms, and its marks are the means around their 10% and 90% points. Its count includes its share of the bonds, so a formally empty shell has one too.", "What a shell has below the lowest energy that is counted, as in the 2s bands of N, O and F, is left out, so its count can be short.", "In our tests against measurement (in arXiv:1505.05245 and arXiv:2007.11150), r²SCAN put the d states of Zn and Cd 1.6 to 3.2 eV too high.", "Energies are from the Fermi level, and states are counted down to −12 eV, or −17 for Zn 3d. A shell may have gaps between its marks, so its centre is a mean and needn't be a level. Weight in a distant band can pull a mark far out, and the centre too.", "The U lowers the filled states of the shell that it acts on and raises the empty ones, so these figures depend on its size.", "Densities of states are of both spins, and are converged to about 5%, except beside narrow peaks and in dips. Those at the Fermi level are averaged over about 0.1 eV, so beside a steep edge they take in its tail.", "The rest of the states lies in shells that aren't named, such as most elements' outer s, or in no orbital, as between the atoms. Most metals' empty p shells aren't projected on, so their neighbours' counts and shares take in part of that weight.", "The remaining notes are on the crystal's structure and ground state.", "The crystal's O₂ or O₃ groups have unpaired electrons, which r²SCAN+U spreads into a band. The superoxides of K, Rb and Cs are really insulators (Kováčik et al., 2012, arXiv:1206.1423), and this crystal may well be one too.", "r²SCAN+U can choose the wrong magnetic order, or give one to a crystal that really has none."], "caution": "The crystal's structure or ground state is in some doubt; see the notes after the results.", "values": {"filled_shells": {"Zn 3d": {"electrons_per_atom": 9.9, "centre_eV": -5.6, "lower_mark_eV": -6.8, "upper_mark_eV": -3.7}, "Ni 3d": {"electrons_per_atom": 8.1, "centre_eV": -3.69, "lower_mark_eV": -6.2, "upper_mark_eV": -1.6}, "O 2p": {"electrons_per_atom": 4.8, "centre_eV": -4.26, "lower_mark_eV": -7.8, "upper_mark_eV": -1.3}}, "states_at_the_fermi_level_per_eV_per_atom": 0.14, "mean_states_per_eV_per_atom_in_ranges_from_the_fermi_level": {"−1.5 to 0 eV": 0.36, "−0.3 to 0 eV": 0.12, "0 to 0.3 eV": 0.18, "0 to 1.5 eV": 0.17}, "shares_at_the_fermi_level_percent": {"O 2p": 63, "Ni 3d": 31, "Zn 3d": 2, "the rest": 4}, "states_at_the_fermi_level_per_eV_per_atom_of_its_element": {"Zn 3d": 0.018, "Ni 3d": 0.17, "O 2p": 0.14}}, "structure": {"cell": {"a": 10.781, "b": 3.811, "c": 10.431, "beta": 105.19}, "sites": [["Zn", "4i", 0.0955, 0, 0.2144], ["Ni", "4i", 0.2573, 0, 0.6006], ["Ni", "4i", 0.2656, 0, 0.9083], ["O", "4i", 0.0902, 0, 0.6461], ["O", "4i", 0.0938, 0, 0.7738], ["O", "4i", 0.1991, 0, 0.0634], ["O", "4i", 0.212, 0, 0.4089], ["O", "4i", 0.3659, 0, 0.7822]], "relaxed_in": "r²SCAN+U (U = 2.4 eV on Ni)", "starting_structure": "a calculated one from the Alexandria database"}, "ground_state": {"method": "r²SCAN+U", "program": "our DFT code", "energy_above_hull_meV_per_atom": 217, "magnetic_order": "antiferromagnetic", "kind_of_order_is_decided_in_this_method": false}, "notes_on_the_results": {"notes": ["Within 1.5 eV of the Fermi level the density of states, per eV and atom and averaged over about 0.1 eV, is highest (1.19) at the lower end of that range. Within 1.5 eV of the Fermi level it is lowest (0.000) at the upper end of that range.", "The remaining notes are on the crystal's structure and ground state.", "The magnetic order is undecided, since the lowest states are too close to rank with confidence.", "The electrons with a U may settle in several states, and this is the lowest that a search found in this cell."]}, "run_times": {"this_property": ["Our DFT code, r²SCAN+U single point with density of states (32 atoms, 144 k-points, 833-point k-mesh for the density of states, spin-polarised): 3.4 min on 16 vCPUs (AMD EPYC)."]}}